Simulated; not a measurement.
{"material": "amorphous Zr₀.₉Ta₀.₁O₂.₀₅ on 4H-SiC", "family": "amorphous insulators on GaN and silicon carbide", "design": {"channel": "4H-SiC", "host": "Zr", "guest": "Ta", "share": 0.1, "nitrogen": 0}, "what": "one periodic stack of amorphous Zr₀.₉Ta₀.₁O₂.₀₅ and 4H-SiC(0001), with two interfaces", "formula": "Ta4Zr31C120H24O84Si120", "method": "Quenched from the melt with the learned potential PET-MAD, and partly relaxed in r²SCAN with the channel's inner planes held. The barriers use this stack's line-up, HSE06 edges for the channel, and dielectric-dependent PBE0 edges for the vibrating glass. The channel is two mirrored halves, whose backs are capped with hydrogen and face each other across a gap.", "check_against_measurements": {"summary": "Barriers for holes were compared with 18 photoemission values from three groups, mostly of simple oxides on GaN. A change of insulator within one group's values was 0.63 eV off, against 1.03 eV for predicting no change, but among the metal oxides alone it was hardly better than predicting no change. Barriers for electrons failed the same check (1.6 eV off, no better than no change), and oxynitrides, the interface's own dipole and the other properties are unchecked.", "properties": {"barrier for holes": {"bar": "missed, with an error in a change of 0.63 eV, where 0.5 was allowed and predicting no change gives 1.03", "least_change_taken_as_resolved": "0.65 eV"}}, "failed": {"barrier for electrons": "an error in a change of 1.63 eV, against a bar of 0.50 and 1.60 for predicting no change"}}, "known_limit": "Against 12 measured cases on GaN and SiC, ten of this method's conduction edges were within about 0.8 eV, as often high as low. MgO's was about 3 eV too low, and that of an oxide of Al and Ti 1.5 eV too high. So a change in the barrier for electrons between insulators was no better than predicting none.", "caveats": ["By our own rule, a cell is partly crystallised if its cations' strongest Bragg peak is over half a perfect crystal's. Glassy ones have 0.15 to 0.4 of it, and some lie between.", "The hybrid's gaps of these glasses can miss those of real films by about 2 eV either way. Silica's is 9.9 eV against a measured 8.9 (Afanas'ev and Stesmans, 2000), and MgO's barriers on GaN are 2.3 eV for holes and 0.1 for electrons, against a measured 1.2 and 2.8 (Supardan and colleagues, 2019)."], "quench_ps": 13.8, "partly_crystallised": false, "strongest_bragg_peak_of_the_cations": 0.237, "barriers_ev": {"electrons": 0.329, "holes": 1.977}, "r2scan_gap_at_one_k_point_ev": 2.339, "largest_force_left_ev_angstrom": 0.114, "structure_from_learned_potential": {"lattice_angstrom": [[9.228, 5.328, 0.0], [-9.228, 5.328, 0.0], [0.0, 0.0, 46.064]], "sites_fractional": [["Si", 0.0001, 0.5018, 0.596], ["Si", 0.1648, 0.8333, 0.5965], ["Si", 0.0035, 0.0072, 0.5951], ["Si", 0.169, 0.3354, 0.5964], ["Si", 0.3277, 0.6659, 0.5945], ["Si", 0.3329, 0.17, 0.596], ["Si", 0.5014, 0.5041, 0.5969], ["Si", 0.6679, 0.8344, 0.594], ["Si", 0.5014, 0.0076, 0.5934], ["Si", 0.6669, 0.337, 0.5946], ["Si", 0.8321, 0.6688, 0.5966], ["Si", 0.8311, 0.1701, 0.5935], ["C", 0.1642, 0.6679, 0.5811], ["C", 0.3313, 0.0015, 0.5821], ["C", 0.1685, 0.1704, 0.581], ["C", 0.3342, 0.5023, 0.5822], ["C", 0.4993, 0.8356, 0.582], ["C", 0.4998, 0.3369, 0.5821], ["C", 0.6669, 0.6683, 0.5814], ["C", 0.8334, 0.0023, 0.5813], ["C", 0.6665, 0.1711, 0.5799], ["C", 0.8344, 0.5034, 0.5821], ["C", 0.9997, 0.8362, 0.5827], ["C", 0.0015, 0.3358, 0.5821], ["Si", 0.1659, 0.6668, 0.5404], ["Si", 0.3323, 0.0001, 0.5406], ["Si", 0.1671, 0.1675, 0.5405], ["Si", 0.3334, 0.5, 0.5408], ["Si", 0.4997, 0.8334, 0.5404], ["Si", 0.4996, 0.3341, 0.5408], ["Si", 0.6666, 0.6666, 0.5405], ["Si", 0.8335, 0.0002, 0.5402], ["Si", 0.6666, 0.1676, 0.5396], ["Si", 0.8337, 0.5009, 0.5408], ["Si", 0.9999, 0.8336, 0.541], ["Si", 0.0007, 0.334, 0.5407], ["C", 0.1667, 0.5, 0.5267], ["C", 0.3333, 0.8333, 0.5267], ["C", 0.1667, 1.0, 0.5267], ["C", 0.3333, 0.3333, 0.5267], ["C", 0.5, 0.6667, 0.5267], ["C", 0.5, 0.1667, 0.5267], ["C", 0.6667, 0.5, 0.5267], ["C", 0.8333, 0.8333, 0.5267], ["C", 0.6667, 1.0, 0.5267], ["C", 0.8333, 0.3333, 0.5267], ["C", 0.0, 0.6667, 0.5267], ["C", 0.0, 0.1667, 0.5267], ["Si", 0.1667, 0.5, 0.4856], ["Si", 0.3333, 0.8333, 0.4856], ["Si", 0.1667, 1.0, 0.4856], ["Si", 0.3333, 0.3333, 0.4856], ["Si", 0.5, 0.6667, 0.4856], ["Si", 0.5, 0.1667, 0.4856], ["Si", 0.6667, 0.5, 0.4856], ["Si", 0.8333, 0.8333, 0.4856], ["Si", 0.6667, 1.0, 0.4856], ["Si", 0.8333, 0.3333, 0.4856], ["Si", 0.0, 0.6667, 0.4856], ["Si", 0.0, 0.1667, 0.4856], ["C", 0.1667, 0.6667, 0.4719], ["C", 0.3333, 0.0, 0.4719], ["C", 0.1667, 0.1667, 0.4719], ["C", 0.3333, 0.5, 0.4719], ["C", 0.5, 0.8333, 0.4719], ["C", 0.5, 0.3333, 0.4719], ["C", 0.6667, 0.6667, 0.4719], ["C", 0.8333, 0.0, 0.4719], ["C", 0.6667, 0.1667, 0.4719], ["C", 0.8333, 0.5, 0.4719], ["C", 0.0, 0.8333, 0.4719], ["C", 0.0, 0.3333, 0.4719], ["Si", 0.1667, 0.6667, 0.4309], ["Si", 0.3333, 0.0, 0.4309], ["Si", 0.1667, 0.1667, 0.4309], ["Si", 0.3333, 0.5, 0.4309], ["Si", 0.5, 0.8333, 0.4309], ["Si", 0.5, 0.3333, 0.4309], ["Si", 0.6667, 0.6667, 0.4309], ["Si", 0.8333, 0.0, 0.4309], ["Si", 0.6667, 0.1667, 0.4309], ["Si", 0.8333, 0.5, 0.4309], ["Si", 0.0, 0.8333, 0.4309], ["Si", 0.0, 0.3333, 0.4309], ["C", 1.0, 0.5, 0.4174], ["C", 0.1667, 0.8333, 0.4174], ["C", 0.0, 0.0, 0.4174], ["C", 0.1667, 0.3333, 0.4174], ["C", 0.3333, 0.6667, 0.4174], ["C", 0.3333, 0.1667, 0.4174], ["C", 0.5, 0.5, 0.4174], ["C", 0.6667, 0.8333, 0.4174], ["C", 0.5, 1.0, 0.4174], ["C", 0.6667, 0.3333, 0.4174], ["C", 0.8333, 0.6667, 0.4174], ["C", 0.8333, 0.1667, 0.4174], ["Si", 1.0, 0.5, 0.3763], ["Si", 0.1667, 0.8333, 0.3763], ["Si", 0.0, 0.0, 0.3763], ["Si", 0.1667, 0.3333, 0.3763], ["Si", 0.3333, 0.6667, 0.3763], ["Si", 0.3333, 0.1667, 0.3763], ["Si", 0.5, 0.5, 0.3763], ["Si", 0.6667, 0.8333, 0.3763], ["Si", 0.5, 1.0, 0.3763], ["Si", 0.6667, 0.3333, 0.3763], ["Si", 0.8333, 0.6667, 0.3763], ["Si", 0.8333, 0.1667, 0.3763], ["C", 0.1667, 0.6667, 0.3626], ["C", 0.3333, 0.0, 0.3626], ["C", 0.1667, 0.1667, 0.3626], ["C", 0.3333, 0.5, 0.3626], ["C", 0.5, 0.8333, 0.3626], ["C", 0.5, 0.3333, 0.3626], ["C", 0.6667, 0.6667, 0.3626], ["C", 0.8333, 0.0, 0.3626], ["C", 0.6667, 0.1667, 0.3626], ["C", 0.8333, 0.5, 0.3626], ["C", 0.0, 0.8333, 0.3626], ["C", 0.0, 0.3333, 0.3626], ["H", 0.1667, 0.6667, 0.3394], ["H", 0.3333, 0.0, 0.3394], ["H", 0.1667, 0.1667, 0.3394], ["H", 0.3333, 0.5, 0.3394], ["H", 0.5, 0.8333, 0.3394], ["H", 0.5, 0.3333, 0.3394], ["H", 0.6667, 0.6667, 0.3394], ["H", 0.8333, 0.0, 0.3394], ["H", 0.6667, 0.1667, 0.3394], ["H", 0.8333, 0.5, 0.3394], ["H", 0.0, 0.8333, 0.3394], ["H", 0.0, 0.3333, 0.3394], ["Si", 0.0055, 0.5011, 0.9997], ["Si", 0.1713, 0.8327, 0.001], ["Si", 0.0058, 0.9991, 0.999], ["Si", 0.1736, 0.335, 0.9986], ["Si", 0.3358, 0.6663, 0.0024], ["Si", 0.3342, 0.1651, 0.9992], ["Si", 0.507, 0.5016, 0.9991], ["Si", 0.6699, 0.8351, 0.9998], ["Si", 0.5038, 0.0017, 0.0005], ["Si", 0.6725, 0.3347, 0.9999], ["Si", 0.8378, 0.6671, 0.0004], ["Si", 0.8366, 0.1665, 0.9992], ["C", 0.1686, 0.6665, 0.0146], ["C", 0.3364, 0.001, 0.0136], ["C", 0.1701, 0.1673, 0.0129], ["C", 0.339, 0.5001, 0.0135], ["C", 0.5032, 0.835, 0.0139], ["C", 0.5029, 0.3323, 0.0126], ["C", 0.6703, 0.6681, 0.0133], ["C", 0.8384, 0.0007, 0.0127], ["C", 0.6706, 0.1679, 0.0136], ["C", 0.8374, 0.4998, 0.0136], ["C", 0.0044, 0.8334, 0.0136], ["C", 0.0045, 0.3332, 0.0126], ["Si", 0.1663, 0.6664, 0.0551], ["Si", 0.3338, 0.0004, 0.0547], ["Si", 0.1671, 0.1668, 0.0542], ["Si", 0.3343, 0.4996, 0.0546], ["Si", 0.5008, 0.8339, 0.0549], ["Si", 0.5003, 0.333, 0.0542], ["Si", 0.667, 0.6669, 0.0544], ["Si", 0.8345, 0.0003, 0.0542], ["Si", 0.6675, 0.1671, 0.0546], ["Si", 0.834, 0.4997, 0.0546], ["Si", 0.0006, 0.8334, 0.0546], ["Si", 0.0008, 0.3331, 0.0541], ["C", 0.1667, 0.5, 0.0682], ["C", 0.3333, 0.8333, 0.0682], ["C", 0.1667, 1.0, 0.0682], ["C", 0.3333, 0.3333, 0.0682], ["C", 0.5, 0.6667, 0.0682], ["C", 0.5, 0.1667, 0.0682], ["C", 0.6667, 0.5, 0.0682], ["C", 0.8333, 0.8333, 0.0682], ["C", 0.6667, 1.0, 0.0682], ["C", 0.8333, 0.3333, 0.0682], ["C", 0.0, 0.6667, 0.0682], ["C", 0.0, 0.1667, 0.0682], ["Si", 0.1667, 0.5, 0.1093], ["Si", 0.3333, 0.8333, 0.1093], ["Si", 0.1667, 1.0, 0.1093], ["Si", 0.3333, 0.3333, 0.1093], ["Si", 0.5, 0.6667, 0.1093], ["Si", 0.5, 0.1667, 0.1093], ["Si", 0.6667, 0.5, 0.1093], ["Si", 0.8333, 0.8333, 0.1093], ["Si", 0.6667, 1.0, 0.1093], ["Si", 0.8333, 0.3333, 0.1093], ["Si", 0.0, 0.6667, 0.1093], ["Si", 0.0, 0.1667, 0.1093], ["C", 0.1667, 0.6667, 0.123], ["C", 0.3333, 0.0, 0.123], ["C", 0.1667, 0.1667, 0.123], ["C", 0.3333, 0.5, 0.123], ["C", 0.5, 0.8333, 0.123], ["C", 0.5, 0.3333, 0.123], ["C", 0.6667, 0.6667, 0.123], ["C", 0.8333, 0.0, 0.123], ["C", 0.6667, 0.1667, 0.123], ["C", 0.8333, 0.5, 0.123], ["C", 0.0, 0.8333, 0.123], ["C", 0.0, 0.3333, 0.123], ["Si", 0.1667, 0.6667, 0.164], ["Si", 0.3333, 0.0, 0.164], ["Si", 0.1667, 0.1667, 0.164], ["Si", 0.3333, 0.5, 0.164], ["Si", 0.5, 0.8333, 0.164], ["Si", 0.5, 0.3333, 0.164], ["Si", 0.6667, 0.6667, 0.164], ["Si", 0.8333, 0.0, 0.164], ["Si", 0.6667, 0.1667, 0.164], ["Si", 0.8333, 0.5, 0.164], ["Si", 0.0, 0.8333, 0.164], ["Si", 0.0, 0.3333, 0.164], ["C", 1.0, 0.5, 0.1775], ["C", 0.1667, 0.8333, 0.1775], ["C", 0.0, 0.0, 0.1775], ["C", 0.1667, 0.3333, 0.1775], ["C", 0.3333, 0.6667, 0.1775], ["C", 0.3333, 0.1667, 0.1775], ["C", 0.5, 0.5, 0.1775], ["C", 0.6667, 0.8333, 0.1775], ["C", 0.5, 1.0, 0.1775], ["C", 0.6667, 0.3333, 0.1775], ["C", 0.8333, 0.6667, 0.1775], ["C", 0.8333, 0.1667, 0.1775], ["Si", 1.0, 0.5, 0.2186], ["Si", 0.1667, 0.8333, 0.2186], ["Si", 0.0, 0.0, 0.2186], ["Si", 0.1667, 0.3333, 0.2186], ["Si", 0.3333, 0.6667, 0.2186], ["Si", 0.3333, 0.1667, 0.2186], ["Si", 0.5, 0.5, 0.2186], ["Si", 0.6667, 0.8333, 0.2186], ["Si", 0.5, 1.0, 0.2186], ["Si", 0.6667, 0.3333, 0.2186], ["Si", 0.8333, 0.6667, 0.2186], ["Si", 0.8333, 0.1667, 0.2186], ["C", 0.1667, 0.6667, 0.2323], ["C", 0.3333, 0.0, 0.2323], ["C", 0.1667, 0.1667, 0.2323], ["C", 0.3333, 0.5, 0.2323], ["C", 0.5, 0.8333, 0.2323], ["C", 0.5, 0.3333, 0.2323], ["C", 0.6667, 0.6667, 0.2323], ["C", 0.8333, 0.0, 0.2323], ["C", 0.6667, 0.1667, 0.2323], ["C", 0.8333, 0.5, 0.2323], ["C", 0.0, 0.8333, 0.2323], ["C", 0.0, 0.3333, 0.2323], ["H", 0.1667, 0.6667, 0.2556], ["H", 0.3333, 0.0, 0.2556], ["H", 0.1667, 0.1667, 0.2556], ["H", 0.3333, 0.5, 0.2556], ["H", 0.5, 0.8333, 0.2556], ["H", 0.5, 0.3333, 0.2556], ["H", 0.6667, 0.6667, 0.2556], ["H", 0.8333, 0.0, 0.2556], ["H", 0.6667, 0.1667, 0.2556], ["H", 0.8333, 0.5, 0.2556], ["H", 0.0, 0.8333, 0.2556], ["H", 0.0, 0.3333, 0.2556], ["O", 0.5183, 0.352, 0.9177], ["O", 0.6643, 0.0143, 0.6733], ["O", 0.0156, 0.2771, 0.7918], ["Zr", 0.1585, 0.0124, 0.8096], ["Ta", 0.4138, 0.6514, 0.7774], ["Zr", 0.9308, 0.6734, 0.8125], ["O", 0.2758, 0.6295, 0.809], ["O", 0.9456, 0.8788, 0.8082], ["Zr", 0.3403, 0.3284, 0.7381], ["O", 0.1565, 0.857, 0.7317], ["O", 0.3775, 0.4643, 0.7928], ["O", 0.399, 0.5701, 0.9132], ["Zr", 0.3449, 0.0246, 0.7099], ["Zr", 0.3488, 0.8453, 0.8254], ["O", 0.85, 0.477, 0.9101], ["O", 0.3199, 0.6647, 0.9672], ["O", 0.9945, 0.6795, 0.6923], ["Zr", 0.3899, 0.7196, 0.7152], ["O", 0.5123, 0.7101, 0.6814], ["O", 0.3308, 0.1537, 0.9627], ["O", 0.4992, 0.3443, 0.8495], ["O", 0.3363, 0.0622, 0.9077], ["O", 0.8598, 0.9989, 0.8552], ["O", 0.6635, 0.8458, 0.9646], ["Zr", 0.3485, 0.1778, 0.8683], ["O", 0.02, 0.1904, 0.6811], ["O", 0.2355, 0.2473, 0.898], ["Ta", 0.2237, 0.7043, 0.9372], ["Zr", 0.6707, 0.66, 0.6606], ["Zr", 0.9809, 0.116, 0.7625], ["O", 0.1488, 0.5514, 0.7034], ["O", 0.1752, 0.1304, 0.7759], ["O", 0.8944, 0.4257, 0.7348], ["O", 0.1808, 0.3354, 0.6316], ["O", 0.1939, 0.3429, 0.9633], ["O", 0.8279, 0.1657, 0.9636], ["Zr", 0.8965, 0.3343, 0.9323], ["Zr", 0.6386, 0.0268, 0.7561], ["Zr", 0.2211, 0.2188, 0.6614], ["O", 0.8151, 0.1653, 0.629], ["O", 0.6779, 0.3382, 0.9634], ["O", 0.024, 0.9922, 0.9639], ["Zr", 0.5352, 0.5138, 0.8243], ["O", 0.6508, 0.2049, 0.7725], ["Ta", 0.6656, 0.1955, 0.6587], ["O", 0.5402, 0.8747, 0.8464], ["O", 0.6603, 0.8576, 0.8981], ["O", 0.9721, 0.5393, 0.8404], ["O", 0.8347, 0.6587, 0.9653], ["O", 0.1676, 0.0266, 0.6876], ["O", 0.1581, 0.818, 0.8056], ["O", 0.7004, 0.621, 0.7022], ["O", 0.831, 0.308, 0.6803], ["Zr", 0.8608, 0.0399, 0.6577], ["O", 0.9594, 0.2283, 0.9088], ["O", 0.4164, 0.5538, 0.7391], ["O", 0.1229, 0.5414, 0.9128], ["Zr", 0.7449, 0.4161, 0.7663], ["O", 0.8184, 0.6656, 0.632], ["O", 0.1688, 0.1338, 0.8452], ["O", 0.8421, 0.8625, 0.6762], ["O", 0.0074, 0.0308, 0.6304], ["O", 0.5152, 0.5184, 0.6324], ["Zr", 0.0751, 0.4481, 0.8141], ["O", 0.9788, 0.5395, 0.7854], ["Zr", 0.7138, 0.5279, 0.9336], ["O", 0.7244, 0.5116, 0.8062], ["Zr", 0.1364, 0.9702, 0.9315], ["Zr", 0.1162, 0.6621, 0.661], ["O", 0.4292, 0.5664, 0.8528], ["O", 0.7511, 0.6794, 0.9055], ["O", 0.1096, 0.7779, 0.9143], ["O", 0.8341, 0.1415, 0.7345], ["O", 0.3253, 0.8153, 0.6809], ["Zr", 0.0415, 0.1879, 0.8736], ["Zr", 0.059, 0.6383, 0.7395], ["O", 0.4638, 0.9391, 0.728], ["O", 0.6105, 0.7018, 0.7939], ["O", 0.1244, 0.2866, 0.7363], ["O", 0.9649, 0.7565, 0.8616], ["Zr", 0.4852, 0.8394, 0.6523], ["O", 0.0007, 0.9695, 0.9008], ["O", 0.3854, 0.1686, 0.7385], ["O", 0.4924, 0.8705, 0.7917], ["O", 0.1823, 0.8322, 0.9648], ["O", 0.7834, 0.0153, 0.7863], ["O", 0.5087, 0.0124, 0.9647], ["O", 0.0715, 0.3587, 0.853], ["O", 0.5144, 0.0206, 0.6292], ["Zr", 0.6358, 0.9537, 0.9327], ["O", 0.6678, 0.3257, 0.63], ["O", 0.5177, 0.4976, 0.9634], ["O", 0.5845, 0.4511, 0.7527], ["O", 0.3202, 0.6741, 0.6303], ["O", 0.1578, 0.8184, 0.632], ["Zr", 0.4453, 0.7133, 0.8798], ["O", 0.5779, 0.7989, 0.7448], ["Zr", 0.9814, 0.3248, 0.71], ["Zr", 0.5055, 0.169, 0.9354], ["Zr", 0.6864, 0.6709, 0.7419], ["O", 0.3435, 0.0307, 0.8375], ["O", 0.0072, 0.5098, 0.6315], ["Zr", 0.9886, 0.8616, 0.7057], ["O", 0.4075, 0.8279, 0.9195], ["O", 0.339, 0.3335, 0.6952], ["O", 0.8706, 0.6555, 0.7539], ["O", 0.0147, 0.5051, 0.9641], ["O", 0.5119, 0.1593, 0.6824], ["O", 0.7088, 0.7181, 0.8452], ["O", 0.6669, 0.8339, 0.6308], ["Ta", 0.8377, 0.8236, 0.8772], ["Zr", 0.3452, 0.3925, 0.9315], ["O", 0.2587, 0.7263, 0.8646], ["Zr", 0.0402, 0.622, 0.8799], ["Zr", 0.7032, 0.8869, 0.8204], ["O", 0.8968, 0.9087, 0.7389], ["O", 0.2637, 0.6694, 0.7537], ["O", 0.3284, 0.1737, 0.6312], ["O", 0.6721, 0.1559, 0.9183]]}, "structure_after_r2scan": {"lattice_angstrom": [[9.228, 5.328, 0.0], [-9.228, 5.328, 0.0], [0.0, 0.0, 46.064]], "sites_fractional": [["Si", 0.9986, 0.4996, 0.5952], ["Si", 0.1632, 0.8314, 0.5958], ["Si", 0.002, 0.0062, 0.5949], ["Si", 0.168, 0.3342, 0.5958], ["Si", 0.3266, 0.6648, 0.594], ["Si", 0.3312, 0.1676, 0.5954], ["Si", 0.5001, 0.503, 0.5966], ["Si", 0.6653, 0.8323, 0.5939], ["Si", 0.4995, 0.0051, 0.5934], ["Si", 0.6649, 0.3344, 0.5947], ["Si", 0.8297, 0.6674, 0.5962], ["Si", 0.8292, 0.1688, 0.5934], ["C", 0.163, 0.6664, 0.5807], ["C", 0.3303, 0.9998, 0.5819], ["C", 0.1671, 0.1688, 0.5808], ["C", 0.3332, 0.5014, 0.5819], ["C", 0.498, 0.8343, 0.5817], ["C", 0.4986, 0.3354, 0.5822], ["C", 0.6652, 0.6671, 0.5811], ["C", 0.8316, 0.0009, 0.5815], ["C", 0.6647, 0.1693, 0.5799], ["C", 0.8322, 0.5015, 0.5821], ["C", 0.9981, 0.8352, 0.5827], ["C", 0.9998, 0.3336, 0.5818], ["Si", 0.1657, 0.6664, 0.5402], ["Si", 0.3323, 0.9998, 0.5406], ["Si", 0.1669, 0.1671, 0.5403], ["Si", 0.3334, 0.4999, 0.5407], ["Si", 0.4995, 0.8332, 0.5403], ["Si", 0.4996, 0.3339, 0.5408], ["Si", 0.6663, 0.6664, 0.5404], ["Si", 0.8332, 0.9999, 0.5403], ["Si", 0.6662, 0.1673, 0.5397], ["Si", 0.8331, 0.5004, 0.5407], ["Si", 0.9996, 0.8335, 0.541], ["Si", 0.0004, 0.3335, 0.5406], ["C", 0.1667, 0.5, 0.5267], ["C", 0.3333, 0.8333, 0.5267], ["C", 0.1667, 1.0, 0.5267], ["C", 0.3333, 0.3333, 0.5267], ["C", 0.5, 0.6667, 0.5267], ["C", 0.5, 0.1667, 0.5267], ["C", 0.6667, 0.5, 0.5267], ["C", 0.8333, 0.8333, 0.5267], ["C", 0.6667, 1.0, 0.5267], ["C", 0.8333, 0.3333, 0.5267], ["C", 0.0, 0.6667, 0.5267], ["C", 0.0, 0.1667, 0.5267], ["Si", 0.1667, 0.5, 0.4856], ["Si", 0.3333, 0.8333, 0.4856], ["Si", 0.1667, 1.0, 0.4856], ["Si", 0.3333, 0.3333, 0.4856], ["Si", 0.5, 0.6667, 0.4856], ["Si", 0.5, 0.1667, 0.4856], ["Si", 0.6667, 0.5, 0.4856], ["Si", 0.8333, 0.8333, 0.4856], ["Si", 0.6667, 1.0, 0.4856], ["Si", 0.8333, 0.3333, 0.4856], ["Si", 0.0, 0.6667, 0.4856], ["Si", 0.0, 0.1667, 0.4856], ["C", 0.1667, 0.6667, 0.4719], ["C", 0.3333, 0.0, 0.4719], ["C", 0.1667, 0.1667, 0.4719], ["C", 0.3333, 0.5, 0.4719], ["C", 0.5, 0.8333, 0.4719], ["C", 0.5, 0.3333, 0.4719], ["C", 0.6667, 0.6667, 0.4719], ["C", 0.8333, 0.0, 0.4719], ["C", 0.6667, 0.1667, 0.4719], ["C", 0.8333, 0.5, 0.4719], ["C", 0.0, 0.8333, 0.4719], ["C", 0.0, 0.3333, 0.4719], ["Si", 0.1667, 0.6667, 0.4309], ["Si", 0.3333, 0.0, 0.4309], ["Si", 0.1667, 0.1667, 0.4309], ["Si", 0.3333, 0.5, 0.4309], ["Si", 0.5, 0.8333, 0.4309], ["Si", 0.5, 0.3333, 0.4309], ["Si", 0.6667, 0.6667, 0.4309], ["Si", 0.8333, 0.0, 0.4309], ["Si", 0.6667, 0.1667, 0.4309], ["Si", 0.8333, 0.5, 0.4309], ["Si", 0.0, 0.8333, 0.4309], ["Si", 0.0, 0.3333, 0.4309], ["C", 1.0, 0.5, 0.4174], ["C", 0.1667, 0.8333, 0.4174], ["C", 0.0, 0.0, 0.4174], ["C", 0.1667, 0.3333, 0.4174], ["C", 0.3333, 0.6667, 0.4174], ["C", 0.3333, 0.1667, 0.4174], ["C", 0.5, 0.5, 0.4174], ["C", 0.6667, 0.8333, 0.4174], ["C", 0.5, 1.0, 0.4174], ["C", 0.6667, 0.3333, 0.4174], ["C", 0.8333, 0.6667, 0.4174], ["C", 0.8333, 0.1667, 0.4174], ["Si", 1.0, 0.5, 0.3763], ["Si", 0.1667, 0.8333, 0.3763], ["Si", 0.0, 0.0, 0.3763], ["Si", 0.1667, 0.3333, 0.3763], ["Si", 0.3333, 0.6667, 0.3763], ["Si", 0.3333, 0.1667, 0.3763], ["Si", 0.5, 0.5, 0.3763], ["Si", 0.6667, 0.8333, 0.3763], ["Si", 0.5, 1.0, 0.3763], ["Si", 0.6667, 0.3333, 0.3763], ["Si", 0.8333, 0.6667, 0.3763], ["Si", 0.8333, 0.1667, 0.3763], ["C", 0.1667, 0.6667, 0.3626], ["C", 0.3333, 0.0, 0.3626], ["C", 0.1667, 0.1667, 0.3626], ["C", 0.3333, 0.5, 0.3626], ["C", 0.5, 0.8333, 0.3626], ["C", 0.5, 0.3333, 0.3626], ["C", 0.6667, 0.6667, 0.3626], ["C", 0.8333, 0.0, 0.3626], ["C", 0.6667, 0.1667, 0.3626], ["C", 0.8333, 0.5, 0.3626], ["C", 0.0, 0.8333, 0.3626], ["C", 0.0, 0.3333, 0.3626], ["H", 0.1667, 0.6667, 0.3394], ["H", 0.3333, 0.0, 0.3394], ["H", 0.1667, 0.1667, 0.3394], ["H", 0.3333, 0.5, 0.3394], ["H", 0.5, 0.8333, 0.3394], ["H", 0.5, 0.3333, 0.3394], ["H", 0.6667, 0.6667, 0.3394], ["H", 0.8333, 0.0, 0.3394], ["H", 0.6667, 0.1667, 0.3394], ["H", 0.8333, 0.5, 0.3394], ["H", 0.0, 0.8333, 0.3394], ["H", 0.0, 0.3333, 0.3394], ["Si", 0.0036, 0.5005, 0.0003], ["Si", 0.1682, 0.8316, 0.0008], ["Si", 0.0034, 0.9976, 0.9988], ["Si", 0.1691, 0.3326, 0.9994], ["Si", 0.333, 0.6645, 0.0019], ["Si", 0.332, 0.1636, 0.9995], ["Si", 0.503, 0.4986, 0.9992], ["Si", 0.6673, 0.8333, 0.9995], ["Si", 0.5001, 0.9971, 0.0009], ["Si", 0.6691, 0.3306, 0.0003], ["Si", 0.8344, 0.6649, 0.9999], ["Si", 0.8354, 0.1664, 0.0002], ["C", 0.167, 0.6661, 0.0146], ["C", 0.3339, 0.9992, 0.0136], ["C", 0.1675, 0.1654, 0.0131], ["C", 0.3363, 0.4985, 0.0134], ["C", 0.5009, 0.832, 0.014], ["C", 0.5009, 0.3307, 0.0129], ["C", 0.6677, 0.6663, 0.0129], ["C", 0.8363, 0.999, 0.0126], ["C", 0.6672, 0.1645, 0.0138], ["C", 0.8348, 0.498, 0.0134], ["C", 0.001, 0.8313, 0.0133], ["C", 0.0029, 0.3334, 0.0133], ["Si", 0.1662, 0.6665, 0.0551], ["Si", 0.3333, 0.0, 0.0547], ["Si", 0.1666, 0.1663, 0.0543], ["Si", 0.3341, 0.4995, 0.0545], ["Si", 0.5003, 0.8332, 0.0548], ["Si", 0.4999, 0.3326, 0.0543], ["Si", 0.6665, 0.6666, 0.0543], ["Si", 0.8342, 0.9997, 0.0541], ["Si", 0.6667, 0.1664, 0.0547], ["Si", 0.8336, 0.4994, 0.0545], ["Si", 1.0, 0.8329, 0.0545], ["Si", 0.0007, 0.3334, 0.0544], ["C", 0.1667, 0.5, 0.0682], ["C", 0.3333, 0.8333, 0.0682], ["C", 0.1667, 1.0, 0.0682], ["C", 0.3333, 0.3333, 0.0682], ["C", 0.5, 0.6667, 0.0682], ["C", 0.5, 0.1667, 0.0682], ["C", 0.6667, 0.5, 0.0682], ["C", 0.8333, 0.8333, 0.0682], ["C", 0.6667, 1.0, 0.0682], ["C", 0.8333, 0.3333, 0.0682], ["C", 0.0, 0.6667, 0.0682], ["C", 0.0, 0.1667, 0.0682], ["Si", 0.1667, 0.5, 0.1093], ["Si", 0.3333, 0.8333, 0.1093], ["Si", 0.1667, 1.0, 0.1093], ["Si", 0.3333, 0.3333, 0.1093], ["Si", 0.5, 0.6667, 0.1093], ["Si", 0.5, 0.1667, 0.1093], ["Si", 0.6667, 0.5, 0.1093], ["Si", 0.8333, 0.8333, 0.1093], ["Si", 0.6667, 1.0, 0.1093], ["Si", 0.8333, 0.3333, 0.1093], ["Si", 0.0, 0.6667, 0.1093], ["Si", 0.0, 0.1667, 0.1093], ["C", 0.1667, 0.6667, 0.123], ["C", 0.3333, 0.0, 0.123], ["C", 0.1667, 0.1667, 0.123], ["C", 0.3333, 0.5, 0.123], ["C", 0.5, 0.8333, 0.123], ["C", 0.5, 0.3333, 0.123], ["C", 0.6667, 0.6667, 0.123], ["C", 0.8333, 0.0, 0.123], ["C", 0.6667, 0.1667, 0.123], ["C", 0.8333, 0.5, 0.123], ["C", 0.0, 0.8333, 0.123], ["C", 0.0, 0.3333, 0.123], ["Si", 0.1667, 0.6667, 0.164], ["Si", 0.3333, 0.0, 0.164], ["Si", 0.1667, 0.1667, 0.164], ["Si", 0.3333, 0.5, 0.164], ["Si", 0.5, 0.8333, 0.164], ["Si", 0.5, 0.3333, 0.164], ["Si", 0.6667, 0.6667, 0.164], ["Si", 0.8333, 0.0, 0.164], ["Si", 0.6667, 0.1667, 0.164], ["Si", 0.8333, 0.5, 0.164], ["Si", 0.0, 0.8333, 0.164], ["Si", 0.0, 0.3333, 0.164], ["C", 1.0, 0.5, 0.1775], ["C", 0.1667, 0.8333, 0.1775], ["C", 0.0, 0.0, 0.1775], ["C", 0.1667, 0.3333, 0.1775], ["C", 0.3333, 0.6667, 0.1775], ["C", 0.3333, 0.1667, 0.1775], ["C", 0.5, 0.5, 0.1775], ["C", 0.6667, 0.8333, 0.1775], ["C", 0.5, 1.0, 0.1775], ["C", 0.6667, 0.3333, 0.1775], ["C", 0.8333, 0.6667, 0.1775], ["C", 0.8333, 0.1667, 0.1775], ["Si", 1.0, 0.5, 0.2186], ["Si", 0.1667, 0.8333, 0.2186], ["Si", 0.0, 0.0, 0.2186], ["Si", 0.1667, 0.3333, 0.2186], ["Si", 0.3333, 0.6667, 0.2186], ["Si", 0.3333, 0.1667, 0.2186], ["Si", 0.5, 0.5, 0.2186], ["Si", 0.6667, 0.8333, 0.2186], ["Si", 0.5, 1.0, 0.2186], ["Si", 0.6667, 0.3333, 0.2186], ["Si", 0.8333, 0.6667, 0.2186], ["Si", 0.8333, 0.1667, 0.2186], ["C", 0.1667, 0.6667, 0.2323], ["C", 0.3333, 0.0, 0.2323], ["C", 0.1667, 0.1667, 0.2323], ["C", 0.3333, 0.5, 0.2323], ["C", 0.5, 0.8333, 0.2323], ["C", 0.5, 0.3333, 0.2323], ["C", 0.6667, 0.6667, 0.2323], ["C", 0.8333, 0.0, 0.2323], ["C", 0.6667, 0.1667, 0.2323], ["C", 0.8333, 0.5, 0.2323], ["C", 0.0, 0.8333, 0.2323], ["C", 0.0, 0.3333, 0.2323], ["H", 0.1667, 0.6667, 0.2556], ["H", 0.3333, 0.0, 0.2556], ["H", 0.1667, 0.1667, 0.2556], ["H", 0.3333, 0.5, 0.2556], ["H", 0.5, 0.8333, 0.2556], ["H", 0.5, 0.3333, 0.2556], ["H", 0.6667, 0.6667, 0.2556], ["H", 0.8333, 0.0, 0.2556], ["H", 0.6667, 0.1667, 0.2556], ["H", 0.8333, 0.5, 0.2556], ["H", 0.0, 0.8333, 0.2556], ["H", 0.0, 0.3333, 0.2556], ["O", 0.5051, 0.3309, 0.9178], ["O", 0.6586, 0.0091, 0.6731], ["O", 0.0002, 0.2641, 0.7897], ["Zr", 0.1276, 0.9761, 0.8131], ["Ta", 0.3971, 0.6277, 0.7774], ["Zr", 0.9026, 0.6392, 0.8138], ["O", 0.256, 0.6017, 0.8085], ["O", 0.9157, 0.8425, 0.8108], ["Zr", 0.3369, 0.3216, 0.7353], ["O", 0.1364, 0.8296, 0.7295], ["O", 0.3629, 0.4397, 0.7918], ["O", 0.3671, 0.523, 0.9111], ["Zr", 0.3305, 0.0084, 0.7097], ["Zr", 0.3264, 0.8147, 0.8261], ["O", 0.8322, 0.458, 0.9108], ["O", 0.3168, 0.6621, 0.9667], ["O", 0.9753, 0.6735, 0.6853], ["Zr", 0.3721, 0.7052, 0.7153], ["O", 0.5032, 0.7011, 0.682], ["O", 0.3297, 0.1562, 0.963], ["O", 0.4722, 0.3131, 0.8499], ["O", 0.333, 0.0348, 0.9089], ["O", 0.8309, 0.9693, 0.8558], ["O", 0.6589, 0.8391, 0.9641], ["Zr", 0.3338, 0.1438, 0.87], ["O", 0.0163, 0.1917, 0.6804], ["O", 0.2024, 0.1827, 0.9049], ["Ta", 0.1955, 0.6831, 0.9386], ["Zr", 0.6682, 0.6559, 0.6607], ["Zr", 0.9707, 0.0994, 0.7632], ["O", 0.137, 0.5423, 0.7053], ["O", 0.1431, 0.0922, 0.78], ["O", 0.8838, 0.4201, 0.7355], ["O", 0.1804, 0.3324, 0.631], ["O", 0.1811, 0.3363, 0.9639], ["O", 0.8346, 0.175, 0.9652], ["Zr", 0.891, 0.3221, 0.9331], ["Zr", 0.6268, 0.007, 0.7564], ["Zr", 0.2139, 0.2101, 0.6599], ["O", 0.8101, 0.1631, 0.6289], ["O", 0.6715, 0.3278, 0.9636], ["O", 0.02, 0.9901, 0.9636], ["Zr", 0.5093, 0.4834, 0.825], ["O", 0.6304, 0.1826, 0.7716], ["Ta", 0.6563, 0.1882, 0.659], ["O", 0.5122, 0.8401, 0.8473], ["O", 0.6302, 0.8214, 0.8977], ["O", 0.9484, 0.506, 0.8422], ["O", 0.8279, 0.653, 0.9646], ["O", 0.1585, 0.0154, 0.6868], ["O", 0.1326, 0.7867, 0.8061], ["O", 0.7139, 0.6353, 0.7041], ["O", 0.8223, 0.2976, 0.6811], ["Zr", 0.8563, 0.0406, 0.6573], ["O", 0.9495, 0.2145, 0.9093], ["O", 0.3799, 0.5344, 0.7392], ["O", 0.1028, 0.5226, 0.913], ["Zr", 0.7239, 0.3944, 0.7664], ["O", 0.8125, 0.664, 0.6315], ["O", 0.1488, 0.0988, 0.8495], ["O", 0.836, 0.8614, 0.6746], ["O", 0.0062, 0.0325, 0.6303], ["O", 0.5136, 0.5181, 0.6321], ["Zr", 0.0575, 0.4206, 0.8164], ["O", 0.9593, 0.5088, 0.7875], ["Zr", 0.6971, 0.5104, 0.9355], ["O", 0.6968, 0.4767, 0.8069], ["Zr", 0.1237, 0.9658, 0.9302], ["Zr", 0.111, 0.6566, 0.6595], ["O", 0.3938, 0.5324, 0.8513], ["O", 0.7109, 0.6382, 0.9044], ["O", 0.0942, 0.7636, 0.9142], ["O", 0.822, 0.1277, 0.7348], ["O", 0.3173, 0.8063, 0.6808], ["Zr", 0.0128, 0.1452, 0.8758], ["Zr", 0.0489, 0.6247, 0.7458], ["O", 0.4515, 0.9253, 0.7283], ["O", 0.5937, 0.6762, 0.7933], ["O", 0.1149, 0.2597, 0.7354], ["O", 0.9295, 0.722, 0.8623], ["Zr", 0.4806, 0.8322, 0.6529], ["O", 0.9625, 0.9317, 0.9016], ["O", 0.361, 0.1487, 0.7387], ["O", 0.4805, 0.8472, 0.793], ["O", 0.1738, 0.8288, 0.9645], ["O", 0.7697, 0.9916, 0.7865], ["O", 0.4977, 0.9971, 0.9649], ["O", 0.0475, 0.3088, 0.8521], ["O", 0.5109, 0.0145, 0.6294], ["Zr", 0.5999, 0.9185, 0.9318], ["O", 0.6623, 0.3198, 0.6303], ["O", 0.5086, 0.4873, 0.9633], ["O", 0.5785, 0.4427, 0.7496], ["O", 0.3193, 0.6722, 0.6297], ["O", 0.1565, 0.8149, 0.6311], ["Zr", 0.4112, 0.6748, 0.88], ["O", 0.5623, 0.7781, 0.7451], ["Zr", 0.9722, 0.3153, 0.7111], ["Zr", 0.4987, 0.154, 0.9363], ["Zr", 0.6957, 0.6765, 0.7444], ["O", 0.3222, 0.9987, 0.8391], ["O", 0.0046, 0.5034, 0.6306], ["Zr", 0.9754, 0.8444, 0.703], ["O", 0.3807, 0.7943, 0.9185], ["O", 0.3397, 0.3289, 0.6931], ["O", 0.8623, 0.6417, 0.761], ["O", 0.0161, 0.5092, 0.9641], ["O", 0.5002, 0.1471, 0.6828], ["O", 0.6759, 0.6879, 0.8453], ["O", 0.6613, 0.8294, 0.6307], ["Ta", 0.8005, 0.7896, 0.8781], ["Zr", 0.3277, 0.3595, 0.9336], ["O", 0.2305, 0.692, 0.8637], ["Zr", 0.0105, 0.5985, 0.8812], ["Zr", 0.678, 0.86, 0.8204], ["O", 0.8839, 0.8876, 0.7387], ["O", 0.255, 0.6678, 0.7556], ["O", 0.3243, 0.1678, 0.6307], ["O", 0.6582, 0.1284, 0.919]]}, "definitions": "The barrier for holes is the channel's valence edge less the insulator's, and that for electrons is the insulator's conduction edge less the channel's. By our own rule, the glass's valence edge passes over one filled level for every 20 anions, which in oxides usually puts it 0.2 to 0.7 eV under the highest, and with nitrogen can put it further. Its conduction edge passes over up to as many empty levels that are spread over fewer than ten atoms.", "run_times": ["r²SCAN and HSE06 on the channel's crystal (8 atoms): 8 s on 16 vCPUs (Intel Xeon).", "melt, quench and vibrations of the glass with PET-MAD, 6 runs (107 atoms): 2,308 to 2,404 s each on 4 vCPUs (AMD EPYC).", "r²SCAN relaxation of the glass in the DFT code, 6 runs (107 atoms): 113 to 614 s each on 16 vCPUs (AMD EPYC, Intel Xeon).", "levels of the glass in the DFT code, once with HSE06 and twice with dielectric-dependent PBE0, 6 runs (107 atoms): 336 to 632 s each on 16 vCPUs (AMD EPYC, Intel Xeon).", "melt and quench of the insulator on the channel with PET-MAD, 10 runs (287 atoms): 850 to 3,251 s each on 16 vCPUs (AMD EPYC, Intel Xeon).", "r²SCAN relaxation of the stack in the DFT code, 10 runs (383 atoms): 205 to 631 s each on 16 vCPUs (AMD EPYC, Intel Xeon)."]}